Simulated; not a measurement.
{"formula": "Mn3VO6", "space_group": "Cmc2_1", "property": "relaxed structure and formation energy", "method": {"name": "r²SCAN+U (U = 1.7 eV on Mn and 1 eV on V)", "program": "dft", "known_error": "On oxides and halides with a U in our tests, it missed measured formation enthalpies by 0.03 eV per atom and volumes by 1% on average. Its competing phases and elements may have used any of our builds. Put on one zero, their energies agreed within 0.13 meV per atom in nine of ten, but about one magnetic run in fifty ended in another state."}, "notes": ["A learned potential took the relaxation's first steps, and DFT finished it. No distortion of lower symmetry was looked for, except any that an order of spins or orbitals brings, so the crystal may be unstable against one.", "The hull is built from a list of measured and predicted phases of these elements, in the same method. Most of those were relaxed by a learned potential and then loosely by DFT, which in a few left the potential's cell as it was.", "The energies of the metals with a U, and of O₂, F₂ and Cl₂, each have a shift that is fitted to measured formation enthalpies.", "A label such as Mn1 counts that element's sites, in the structure's order.", "The formation energy is relative to Mn's fitted energy, V's fitted energy and O₂'s fitted energy.", "Our list of phases has no other structure of this formula, so none was compared.", "In our tests on oxides, the gap in r²SCAN with a U missed measured ones by 0.5 eV on average, and was about as often too wide as too narrow.", "r²SCAN+U can choose the wrong magnetic order, or give one to a crystal that really has none."], "caution": "Some of these results are doubtful; see the notes after them.", "structure": {"cell": {"a": 8.539, "b": 10.098, "c": 5.384}, "sites": [["Mn", "4a", 0, 0.0455, 0], ["Mn", "8b", 0.2032, 0.3765, 0.0528], ["V", "4a", 0, 0.3324, 0.5713], ["O", "4a", 0, 0.263, 0.8683], ["O", "4a", 0, 0.4996, 0.1143], ["O", "8b", 0.1505, 0.0083, 0.2565], ["O", "8b", 0.163, 0.2826, 0.4129]], "relaxed_in": "r²SCAN+U (U = 1.7 eV on Mn and 1 eV on V)", "before_relaxation": {"source": "a calculated one from the Alexandria database", "space_group": "Cmc2_1", "cell": {"a": 8.667, "b": 10.286, "c": 5.475}, "sites": [["Mn", "4a", 0, 0.0485, 0], ["Mn", "8b", 0.2035, 0.3779, 0.0509], ["V", "4a", 0, 0.3319, 0.569], ["O", "4a", 0, 0.2639, 0.8681], ["O", "4a", 0, 0.4998, 0.1091], ["O", "8b", 0.1518, 0.0081, 0.2561], ["O", "8b", 0.1631, 0.2818, 0.41]]}}, "values": {"formation_energy_eV_per_atom": -2.172, "energy_above_hull_meV_per_atom": 44, "band_gap_eV": 1.75, "gap_is_direct": false, "least_direct_gap_eV": 1.82, "density_g_per_cm3": 4.46, "volume_Å3_per_atom": 11.61, "magnetic_order": "antiferromagnetic", "kind_of_order_is_decided_in_this_method": true, "net_moment_μB_per_formula_unit": 0.0, "dimensions_of_bonding": 3, "is_polar": true, "nearest_neighbours_Å": {"V–O": 1.71, "Mn–O": 1.91}, "neighbours": {"Mn1": "5 O (2 at 1.91, 2 at 1.92 and 1 at 2.31 Å) [distorted MnO₅ square pyramid]", "Mn2": "6 O at 2.11 to 2.34 Å", "V": "4 O (3 at 1.71 and 1 at 1.75 Å) [VO₄ tetrahedron]", "O1": "1 V at 1.75 Å and 3 Mn (2 at 2.30 and 1 at 2.31 Å)", "O2 and O4": "1 V at 1.71 Å and 2 Mn at 2.11 to 2.19 Å", "O3": "4 Mn at 1.91 to 2.34 Å"}, "shortest_distances_of_other_pairs_Å": {"Mn–Mn": 2.84, "Mn–V": 3.15}, "lowest_mixture_of_other_formulas": [{"formula": "Mn3V2O8", "space_group": "Cmce", "share_of_atoms": 0.65, "formation_energy_eV_per_atom": -2.3, "structure_is_from": "the Materials Project"}, {"formula": "Mn3O4", "space_group": "I4_1/amd", "share_of_atoms": 0.35, "formation_energy_eV_per_atom": -2.061}], "energy_above_that_mixture_meV_per_atom": 44}, "notes_on_the_results": {"notes": ["Through its 5 O, Mn1 shares edges with 4 Mn, and corners with 6 Mn (Mn–O–Mn 110 to 139°) and 1 V. Through its 6 O, Mn2 shares edges with 2 Mn, and corners with 7 Mn (Mn–O–Mn 110 to 139°) and 4 V. Through its 4 O, V shares corners with 9 Mn.", "Occupations of the d shells' natural orbitals, out of 1 for each spin, with U = 1.7 eV on Mn and 1 eV on V: Mn1, majority 0.99 × 3, 0.98, 0.47 and minority 0.27, 0.11, 0.09 × 2, 0.08; Mn2, majority 1.00, 0.99 × 2, 0.98, 0.97 and minority 0.09, 0.08, 0.04, 0.03 × 2; V, majority 0.36 × 2, 0.33, 0.30 × 2 and minority 0.35 × 2, 0.34, 0.31, 0.28.", "The electrons with a U may settle in several states, and this is the lowest that a search found in this cell.", "The band gap is indirect, from a point near k = (0, 1, 0.3) to a point near k = (0.4, 0.1, 0.5). The least direct gap lies at the zone-boundary point k = (0, 1, 0.5). Here k is in the reciprocal axes of the conventional cell."]}, "run_times": {"relaxation_and_ground_state": ["The learned potential PET-OMat, first guess at the structure, which DFT may not use (20 atoms): 12 s on 4 vCPUs (AMD EPYC).", "r²SCAN+U single point, 13 runs (20 atoms, spin-polarised): from 15 s (24 k-points, light settings) to 35 s (48 k-points, light settings) on 4 vCPUs (AMD EPYC), summing to 5.9 min.", "r²SCAN+U single point, 15 runs (spin-polarised): from 9 s (20 atoms, 48 k-points, light settings) to 31 s (20 atoms, 180 k-points) on 16 vCPUs (AMD EPYC), summing to 4.1 min.", "r²SCAN+U search for the lowest filling of the orbitals, 2 runs (20 atoms, 3×3×3 k-mesh, spin-polarised, light settings): 31 s to 1.8 min each on 4 vCPUs (AMD EPYC).", "r²SCAN+U relaxation, 4 runs (20 atoms, 48 k-points, spin-polarised): from 21 s (6 steps) to 28 s (5 steps) on 16 vCPUs (AMD EPYC), summing to 1.7 min.", "r²SCAN+U single point with band energies, 3 runs (20 atoms, 180 k-points, spin-polarised): from 25 s (bands at 10 k-points) to 52 s (bands at 99 k-points) on 16 vCPUs (AMD EPYC), summing to 1.9 min.", "Together these used 2.6 vCPU-hours."]}}